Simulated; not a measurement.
{"formula": "Ba2Bi2CuMgF14", "space_group": "C2/c", "property": "effective masses", "method": {"name": "r²SCAN without spin–orbit coupling or phonons, as the bare bands' conductivity masses, averaged over each edge's carriers at 300 K", "program": "The DFT code and BoltzTraP2 26.3.1"}, "notes": ["A carrier's mass is the harmonic mean over directions.", "The distance to the next band is the least at one k-point, among the states within 0.1 eV of the edge.", "A density-of-states mass is that of one band with both spins which would hold as many carriers.", "The moments are held in their order, which a real crystal may have lost at 300 K. Another order, even of nearly the same energy, can halve or double a heavy mass.", "Values are capped at 50 mₑ. A heavier mass is only rough, and the interpolation's noise can make it far too light.", "Coordinates of k are in the reciprocal axes of the conventional cell.", "The remaining notes are on the crystal's structure and ground state.", "r²SCAN can choose the wrong magnetic order, or give one to a crystal that really has none."], "caution": "Some of these results are doubtful; see the notes after them.", "structure": {"cell": {"a": 14.397, "b": 5.146, "c": 16.372, "beta": 91.06}, "sites": [["Ba", "8f", 0.1806, 0.4123, 0.3692], ["Bi", "8f", 0.1085, 0.4526, 0.121], ["Cu", "4a", 0, 0, 0], ["Mg", "4e", 0, 0.9417, 0.25], ["F", "8f", 0.0165, 0.3331, 0.8278], ["F", "8f", 0.028, 0.1371, 0.3948], ["F", "8f", 0.0721, 0.3095, 0.9831], ["F", "8f", 0.1022, 0.1729, 0.2372], ["F", "8f", 0.1432, 0.1842, 0.5555], ["F", "8f", 0.1766, 0.3272, 0.7206], ["F", "8f", 0.2414, 0.1129, 0.8998]], "relaxed_in": "r²SCAN", "starting_structure": "a calculated one from the Materials Project"}, "values": {"electron_mass_mₑ": "over 50", "electron_masses_by_direction_mₑ": {"along c": "over 50", "along b": "over 50", "along a": "over 50"}, "electron_density_of_states_mass_mₑ": 15, "effective_density_of_conduction_states_at_300_K_per_cm3": 1.5e+21, "conduction_bottom_at": "zone-boundary point k = (1, 0, 0)", "distance_to_the_next_conduction_band_of_its_spin_eV": 0.0, "distance_to_the_conduction_bottom_of_the_other_spin_eV": 2.84, "hole_mass_mₑ": "over 50", "hole_masses_by_direction_mₑ": {"along b": "over 50", "at 2° from c": "over 50", "at 2° from the normal to the bc plane": "over 50"}, "hole_density_of_states_mass_mₑ": 18, "effective_density_of_valence_states_at_300_K_per_cm3": 1.9e+21, "valence_top_at": "Γ", "distance_to_the_next_valence_band_of_its_spin_eV": 0.0, "distance_to_the_valence_top_of_the_other_spin_eV": 0.6}, "ground_state": {"method": "r²SCAN", "program": "dft", "energy_above_hull_meV_per_atom": 65, "magnetic_order": "ferromagnetic", "kind_of_order_is_decided_in_this_method": false}, "notes_on_the_results": {"notes": ["Electrons, whose edge lies at the zone-boundary point k = (1, 0, 0): 120 mₑ along c, 130 along b and 670 along a, with a harmonic mean of 170. Their density-of-states mass, that of one band with both spins which would hold as many carriers as all their valleys do, is 15.3 mₑ. At the edge's own wavevector, the next band of its spin lies 0.01 eV higher. Among the states within 0.1 eV of the edge, that vertical distance falls to zero. The other spin's edge lies about 2.84 eV higher.", "The valence band comes within 0.02 eV of its top at the zone-boundary point k = (1, 0, 0) too.", "Holes, whose edge lies at Γ: 170 mₑ along b, 1100 at 2° from c and 1600 at 2° from the normal to the bc plane, with a harmonic mean of 400. Their band comes within 0.02 eV of that edge at the zone-boundary point k = (1, 0, 0), where the gap counts as direct. Their density-of-states mass, that of one band with both spins which would hold as many carriers as all their valleys do, is 18.2 mₑ. At the edge's own wavevector, the next band of its spin lies 0.01 eV lower. Among the states within 0.1 eV of the edge, that vertical distance falls to zero. The other spin's edge lies about 0.60 eV lower.", "HSE06 puts the valence top at zone-boundary point k = (0.5, 0.5, −0.5), so the holes' masses may differ from these.", "The gap of these bands, 1.93 eV, is well under HSE06's, 4.77, but HSE06 can overstate the gaps of such compounds, so either may be the nearer.", "The remaining notes are on the crystal's structure and ground state.", "The magnetic order is undecided, since the lowest states are too close to rank with confidence.", "Without a U, the gap in r²SCAN of a compound with moments on an open d shell can be several times too narrow."], "on_the_method": {"known_error": "We have no test on magnets or on bands as narrow as its electrons' and holes', whose masses depend strongly on the functional, and whose real carriers often hop as small polarons."}}, "run_times": {"this_property": ["r²SCAN single point with band energies, 6 runs (40 atoms, 80 k-points, spin-polarised): from 43 s (bands at 36 k-points) to 6.2 min (bands at 160 k-points) on 16 vCPUs, summing to 19 min.", "BoltzTraP2, band interpolation and Boltzmann transport (40 atoms, 4 bands, 34 irreducible k-points): 4 s on 4 vCPUs (Intel Xeon).", "Together these used 5.0 vCPU-hours."]}}